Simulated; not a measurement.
{"formula": "MgCrP2O7", "space_group": "C2", "property": "band gap", "method": {"name": "HSE06, without phonons or spin–orbit coupling", "program": "dft", "known_error": "In our tests on 44 magnetic insulators of 3d metals, HSE06 missed the measured gap, mostly an edge of absorption, by 0.7 eV on average, and was usually too wide."}, "notes": ["Whether the gap is direct is judged in the zone of the magnetic cell, which is twice as large as the crystal's primitive cell and folds its bands.", "Excitations within a partly filled d shell can absorb light far below this gap.", "The remaining notes are on the crystal's structure and ground state.", "r²SCAN+U can choose the wrong magnetic order, or give one to a crystal that really has none."], "caution": "The crystal's structure or ground state is in some doubt; see the notes after the results.", "values": {"band_gap_eV": 4.14, "gap_type": "indirect", "least_direct_gap_eV": 4.2, "sizes_of_the_largest_moments_within_atomic_spheres_μB": {"Cr": 3.22}}, "structure": {"cell": {"a": 6.637, "b": 8.337, "c": 4.529, "beta": 105.02}, "sites": [["Mg", "2a", 0, 0, 0], ["Cr", "2a", 0, 0.3773, 0], ["P", "4c", 0.208, 0.677, 0.4098], ["O", "2b", 0, 0.6277, 0.5], ["O", "4c", 0.1268, 0.1865, 0.284], ["O", "4c", 0.1859, 0.8339, 0.2429], ["O", "4c", 0.2372, 0.5343, 0.2115]], "relaxed_in": "r²SCAN+U (U = 1 eV on Cr)", "starting_structure": "a calculated one from the Materials Project"}, "ground_state": {"method": "r²SCAN+U", "program": "dft", "energy_above_hull_meV_per_atom": 25, "band_gap_eV": 2.22, "magnetic_order": "antiferromagnetic", "kind_of_order_is_decided_in_this_method": false}, "notes_on_the_results": {"notes": ["The remaining notes are on the crystal's structure and ground state.", "Another structure of this formula, one from the Materials Project in space group P-1, lies 14 meV per atom below the crystal.", "The magnetic order is undecided, since the lowest states are too close to rank with confidence."]}, "run_times": {"this_property": ["HSE06 single point with band energies (22 atoms, 36 k-points, bands at 4 k-points, spin-polarised): 69 s on 16 vCPUs (AMD EPYC)."]}}